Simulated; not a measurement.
{"formula": "MgF2", "space_group": "P4_2/mnm", "property": "the electronic and static permittivities, Born charges and optical vibrations at Γ", "method": {"name": "the dielectric response, starting from the crystal as relaxed in HSE06+D3", "program": "our DFT code", "run_in": "HSE06+D3", "as_run": ["Our DFT code calculated the response to a field and the vibrations at Γ by perturbation theory in HSE06+D3, for the relaxed crystal."], "by_quantity": ["birefringence: HSE06+D3, of the electrons alone, at long wavelengths; in size", "refractive index: HSE06+D3, of the electrons alone, at long wavelengths"], "in_general": "Perturbation theory gives the electronic permittivity and, except in most magnets, the Born charges. Where it can't take the ground state's functional, another stands in. Harmonic vibrations give the ions' part. Against measurements, r²SCAN's electronic permittivity was typically 5% off (HSE06's 2%), at worst 31% high or 66% low, and the top frequency 3%. Across 120 crystals, r²SCAN's static permittivity was typically 4% off below 20, and 21% above. Our DFT code gives the electrons' response and force constants. A repeat uses VASP. Our own scripts take slopes where runs give only forces or Berry phases, impose symmetry and sum rules, find the modes, and apply Gonze and Lee's formulas."}, "notes": ["Our DFT code calculated the response to a field and the vibrations at Γ by perturbation theory in HSE06+D3, for the relaxed crystal."], "values": {"electronic_permittivity": 1.92, "static_permittivity": 5.1, "refractive_index": 1.386, "birefringence": 0.012, "lowest_optical_vibration_at_Γ_in_cm⁻¹": 84, "highest_vibration_at_Γ_without_the_longitudinal_shift_in_cm⁻¹": 528, "highest_vibration_at_Γ_with_the_longitudinal_shift_in_cm⁻¹": 631}, "structure": {"cell": {"a": 4.601, "c": 3.035}, "sites": [["Mg", "2a", 0, 0, 0], ["F", "4f", 0.303, 0.303, 0]], "relaxed_in": "HSE06+D3", "starting_structure": "a measured one from the Crystallography Open Database"}, "notes_on_the_results": {"notes": ["Electronic permittivity ε∞, with the ions held: 1.91 in the plane of a and b and 1.94 along c, with a mean of 1.92. Well below the gap and above the vibrations, the mean gives a refractive index of 1.386, and the birefringence is 0.012, with the higher index for a field along c.", "Born charges in e, as means over directions: Mg +2.02, F −1.01 (principal values −1.20, −1.04 and −0.79).", "Static permittivity, with the ions free and the cell held: 5.41 in the plane of a and b and 4.62 along c, with a mean of 5.15. Of the 3.22 that the ions add to the mean, 1.44 comes from the vibration at 248 cm⁻¹ (kinetic energy 71% F and 29% Mg), 0.89 from that at 409 cm⁻¹ (61% Mg and 39% F) and 0.79 from that at 464 cm⁻¹ (66% F and 34% Mg). The polar vibrations' mean frequency, weighted by what each adds and taken over inverse squares, is 312 cm⁻¹.", "Optical vibrations at Γ, without the longitudinal shift, in cm⁻¹: 84, 208, 248* (×2), 299 (×2), 307, 409*, 415, 421* (×2), 434, 464* (×2), 528. Those marked * are infrared-active. The lowest one's kinetic energy is 100% F, and the highest one's 100% F. With the field that a long polar wave brings, the highest frequency in any direction is 631 cm⁻¹, and that vibration's kinetic energy is 53% Mg and 47% F."]}, "run_times": {"this_calculation": ["Our DFT code, HSE06+D3 DFPT Γ-point phonons with their ground state (6 atoms, 128 k-points): 62 s on 16 vCPUs (Intel Xeon).", "Our DFT code, HSE06 single point (6 atoms, 48 k-points): 3 s on 16 vCPUs (Intel Xeon).", "Our DFT code, HSE06 DFPT permittivity and Born charges with their ground state (6 atoms, 48 k-points): 18 s on 16 vCPUs (Intel Xeon).", "Together these used 22 vCPU-minutes."]}}